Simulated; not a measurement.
{"formula": "Ba2TiNbS6", "space_group": "R-3m", "property": "effective masses", "method": {"name": "r²SCAN without spin–orbit coupling or phonons, as the bare bands' conductivity masses, averaged over each edge's carriers at 300 K", "program": "The DFT code and BoltzTraP2 26.3.1"}, "notes": ["A carrier's mass is the harmonic mean over directions.", "The distance to the next band is the least at one k-point, among the states within 0.1 eV of the edge.", "Coordinates of k are in the reciprocal axes of the conventional cell."], "caution": "Some of these results are doubtful; see the notes after them.", "values": {"electron_mass_mₑ": 0.54, "electron_masses_by_direction_mₑ": {"in the ab plane": 0.49, "along c": 0.7}, "electron_density_of_states_mass_mₑ": 1.7, "effective_density_of_conduction_states_at_300_K_per_cm3": 5.6e+19, "conduction_bottom_at": "zone-boundary point k = (0, 0, 1.5)", "distance_to_the_next_conduction_band_eV": 0.0, "hole_mass_mₑ": 1.5, "hole_masses_by_direction_mₑ": {"in the ab plane": 1.1, "along c": 6.4}, "hole_density_of_states_mass_mₑ": 4.4, "effective_density_of_valence_states_at_300_K_per_cm3": 2.3e+20, "valence_top_at": "near k = (0.34, 0.31, 0.5)", "distance_to_the_next_valence_band_eV": 0.6}, "structure": {"cell": {"a": 6.875, "c": 34.123}, "sites": [["Ba", "6c", 0, 0, 0.1226], ["Ba", "6c", 0, 0, 0.2938], ["Ti", "6c", 0, 0, 0.4187], ["Nb", "3a", 0, 0, 0], ["Nb", "3b", 0, 0, 0.5], ["S", "18h", 0.1656, 0.8344, 0.2095], ["S", "18h", 0.1661, 0.8339, 0.6256]], "relaxed_in": "r²SCAN", "starting_structure": "a calculated one from the Alexandria database"}, "ground_state": {"method": "r²SCAN", "program": "dft", "energy_above_hull_meV_per_atom": 27, "magnetic_order": "none"}, "notes_on_the_results": {"notes": ["The gap of these bands, 0.23 eV, is well under HSE06's with spin–orbit coupling, 0.48, so their edges may be other states than the real ones, or have other shapes.", "The remaining notes are on the crystal's structure and ground state.", "Another structure of this formula, one from our own calculations in space group P-3m1, lies 27 meV per atom below the crystal.", "In r²SCAN, a gap as narrow as this crystal's is often half the real one, or less."], "on_the_method": {"known_error": "These bands' gap is far from HSE06's, which our tests don't cover, and a light band's mass can then be off by a factor of two or more."}}, "run_times": {"this_property": ["r²SCAN single point with band energies, 6 runs (20 atoms, 49 k-points): from 8 s (bands at 16 k-points) to 36 s (bands at 258 k-points) on 16 vCPUs (AMD EPYC), summing to 2.6 min.", "r²SCAN single point with band energies (20 atoms, 49 k-points, bands at 1 k-point): 9 s on 4 vCPUs (AMD EPYC).", "BoltzTraP2, band interpolation and Boltzmann transport (20 atoms, 4 bands, 608 irreducible k-points): 9 s on 4 vCPUs (AMD EPYC).", "Together these used 43 vCPU-minutes."]}}